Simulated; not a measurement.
{"formula": "NbVS2", "space_group": "Pnma", "property": "magnetic ground state among collinear orders", "method": {"name": "r²SCAN", "program": "dft", "known_error": "On metals of V to Ni other than oxides and halides in our tests, it told rightly whether a magnet has a net moment or is an antiferromagnet in 82 of 96, made strong magnets' net moments 14% too large on average, and gave moments to 13 of 22 that have no magnetic order. Its competing phases and elements may have used any of our builds. Put on one zero, their energies agreed within 0.13 meV per atom in nine of ten, but about one magnetic run in fifty ended in another state."}, "notes": ["The moments are spins alone, and a site's is that within a sphere whose radius is about 0.4 of its atom's shortest bond.", "Plain r²SCAN's moments in the antiferromagnetic metals that we tested were about right where the measured ones are large, but 1 to 2 μB too high where those are about 2 μB or less. Plain r²SCAN also gives moments, small or large, to many metals that have no magnetic order.", "Without a U, r²SCAN can turn an insulating sulfide or selenide with moments into a metal, as r²SCAN did GaV₄S₈ in our tests, though most such metals had no gap in HSE06 either."], "caution": "Some of these results are doubtful; see the notes after them.", "values": {"magnetic_order": "antiferromagnetic", "kind_of_order_is_decided_in_this_method": true, "net_moment_μB_per_formula_unit": 0.0, "site_moments_μB": {"Nb": [0.22, -0.22], "V": [1.34, -1.34]}, "list_of_orders": [{"order": "the ground state's order (spins opposed in all of the V–V pairs at 3.01 Å and none at 5.28 Å)", "energy_meV_per_magnetic_atom": -124}, {"order": "spins opposed in all of the V–V pairs at 3.01 Å and all at 5.28 Å", "energy_meV_per_magnetic_atom": -121}, {"order": "spins opposed in all of the V–V pairs at 3.01 Å and half at 5.28 Å", "energy_meV_per_magnetic_atom": -111}, {"order": "spins opposed in half of the V–V pairs at 3.01 Å and none at 5.28 Å", "energy_meV_per_magnetic_atom": -110}, {"order": "no moments", "energy_meV_per_magnetic_atom": 0}]}, "structure": {"cell": {"a": 5.674, "b": 3.249, "c": 13.756}, "sites": [["Nb", "4c", 0.0959, 0.25, 0.1905], ["V", "4c", 0.0664, 0.25, 0.4119], ["S", "4c", 0.2445, 0.25, 0.5653], ["S", "4c", 0.2408, 0.25, 0.8136]], "relaxed_in": "r²SCAN", "starting_structure": "a calculated one from the Alexandria database"}, "ground_state": {"method": "r²SCAN", "program": "dft", "energy_above_hull_meV_per_atom": 153}, "notes_on_the_results": {"notes": ["By their coarse meshes of k-points, the list's energies can be several meV off.", "Spins are opposed in all of the V–V pairs at 3.01 Å and in none at 3.25 Å. The spins form (001) layers 2.4 to 4.5 Å apart, two up and two down. The pairs that S bridges at over 140° are Nb–S–V at 4.58 Å (140°), all parallel; and Nb–S–V at 4.64 Å (144°), all opposed.", "This is the lowest state found from 20 collinear starts. The list's distances and energies, per V, are from rougher runs with fewer k-points, on one structure close to the final one. With the two compared states relaxed and with the full k-points, this state lies 65 meV per V below the state without moments. The list leaves out further states, from −104 up."]}}